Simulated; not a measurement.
{"formula": "FeGa2S4", "space_group": "I-4", "property": "magnetic ordering temperature, exchange couplings and magnons", "method": {"name": "r²SCAN fit to collinear orders' energies, with a classical Monte Carlo", "program": "The DFT code and UppASD 6.0.2", "known_error": "On insulators in our tests, it came within a quarter of the measured ordering temperature for 8 of 17, and was mostly too high."}, "notes": ["The couplings are from the energies of collinear orders, with the relaxed crystal held. 12 runs were made, in cells of up to 28 atoms. The k-meshes have 32 to 64 points.", "The Curie–Weiss temperature is much rougher than an ordering temperature, and can have the wrong sign where couplings compete.", "A coupling's neighbours are the number of such pairs that an atom of its first site has, on average.", "With the same couplings, quantum spins S would have mean-field and Curie–Weiss temperatures (S + 1)/S times as large as these classical ones.", "For Cr, Mn, Fe and Ni, r²SCAN's couplings are about 1.2 to 2.2 times too strong (judging by Alaei et al., arXiv:2504.15764). Classical spins order too low, which partly hides that in the temperature.", "The remaining notes are on the crystal's structure and ground state.", "r²SCAN can choose the wrong magnetic order, or give one to a crystal that really has none."], "caution": "Some of these results are doubtful; see the notes after them.", "structure": {"cell": {"a": 5.389, "c": 10.209}, "sites": [["Fe", "2a", 0, 0, 0], ["Ga", "2b", 0, 0, 0.5], ["Ga", "2c", 0, 0.5, 0.25], ["S", "8g", 0.252, 0.2553, 0.8716]], "relaxed_in": "r²SCAN", "starting_structure": "a calculated one from the Alexandria database"}, "values": {"neel_temperature_K": 1.9, "mean_field_temperature_K": 8.3, "curie_weiss_temperature_K": -15, "model_keeps_the_order": true, "magnon_bandwidth_meV": 1.3, "mean_spins_with_what_they_induce_μB": {"Fe": 4.0}, "chief_couplings": [{"pair": "Fe–Fe", "distance_Å": 5.39, "neighbours": 4, "spins": "opposed", "J_meV": -0.85}, {"pair": "Fe–Fe", "distance_Å": 6.37, "neighbours": 8, "spins": "half opposed", "J_meV": 0.1}, {"pair": "Fe–Fe", "distance_Å": 7.62, "neighbours": 4, "spins": "parallel", "J_meV": -0.31}]}, "measured": ["Measured on Ga2FeS4 (P-3m1): Curie-Weiss temperature -160 K (from the magnetic susceptibility)."], "ground_state": {"method": "r²SCAN", "program": "dft", "energy_above_hull_meV_per_atom": 9, "magnetic_order": "antiferromagnetic"}, "notes_on_the_results": {"notes": ["They are fitted to E = −Σ J e·e over pairs of unit vectors, so a positive J favours parallel spins. There are 3 couplings, out to 7.6 Å, which take in those of longer bonds. The fit misses the energies by 0.03 meV per spin, where those energies span 3.8 meV per spin.", "All of one atom's couplings add up to: Fe +2.16 meV. In such a sum each counts as positive where it favours this order. In the model, parallel spins lie 3.0 meV per spin above this order, with the structure held.", "In the model this order is stable against every small turn, so no spiral, canting or other order lies lower.", "In one direction its order has next to no stiffness, since its layers or chains are hardly coupled or since couplings cancel, and a lone layer or chain of such spins never quite orders. So the Monte Carlo's figure is only an estimate: the temperature at which the order spreads across the finite sample that was simulated, or across one of its layers. Whether and where the real crystal orders would depend on its anisotropy and on quantum fluctuations, which are left out. Couplings that oppose this order cancel 44% of those that favour it. The Monte Carlo's figure is sensitive to errors in that share.", "The magnons are from linear spin-wave theory without anisotropy, and long waves travel at 0.57 km/s in the fastest direction. The long waves' speed in the slowest direction couldn't be settled. But the long waves depend too much on distant couplings for that to be given as a value.", "The remaining notes are on the crystal's structure and ground state.", "The crystal lies 9 meV per atom above another structure of this formula, one from our own calculations in space group P-42m.", "Without a U, the gap in r²SCAN of a compound with moments on an open d shell can be several times too narrow."]}, "run_times": {"this_property": ["r²SCAN single point, 4 runs (14 atoms, spin-polarised): from 16 s (64 k-points) to 34 s (60 k-points) on 4 vCPUs (AMD EPYC), summing to 1.7 min.", "r²SCAN single point, 8 runs (spin-polarised): from 15 s (14 atoms, 60 k-points) to 57 s (28 atoms, 36 k-points) on 16 vCPUs (AMD EPYC), summing to 4.4 min.", "UppASD, classical Heisenberg Monte Carlo temperature scan with the model's ground state and spin waves (2 spins and 16 couplings per cell, supercells of some thousands of spins): 32 s on 16 vCPUs (Intel Xeon).", "Together these used 86 vCPU-minutes."]}}